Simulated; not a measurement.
{"subject": "A step of wet etching: the Si–Ge bond of SiH₂(GeH₃)–GeH₃, attacked in water by OH⁻ with N(CH₃)₄⁺, with 3 further water molecules", "context": "The cluster is a free molecule that stands for one site of SiGe, with no lattice to hold it. The etchant is met in concentrated TMAH. Clusters and etchants are crossed systematically, so this needn't be a workable etch, and one step's rate isn't a film's etch rate.", "cluster_smiles": "[GeH3][SiH2:1][GeH3:2]", "etchant_smiles": "[OH-:3].C[N+](C)(C)C", "numbered_atoms": "1 is the centre, 2 leaves it, and 3 or an atom like it attacks. Protons on N, O, S and halogens are free to move, so the names are of the starting forms.", "total_charge": 0, "method": {"search": "A learned potential (OrbMol-v2), with a correction for the solvent that we fitted to DFT, searched at random for the complexes, intermediates and saddles, with protons passing directly or by way of the other molecules. It kept only paths on which the named etchant breaks the named bond, though a water may bind the centre too, and which leave the cluster's other bonds whole. So an attack by another of the molecules, on another bond or on a capping group may be faster. Most of that search ran on a quicker network that we taught to copy the potential, which then refined the lowest. All structures are closed shells, so no path by way of radicals, or of the solid's own electrons and holes, was searched.", "structures_and_vibrations": "B3LYP-D4 in PySCF, in a C-PCM continuum of water with SMD's radii (but at least 2 Å for metals), then converged the lowest candidates, followed each saddle downhill to both its ends by relaxations in short steps, and gave the vibrations, by differences of its forces. Its basis is def2-SVP on H to F, and def2-TZVP on heavier atoms without the main groups' f functions, with diffuse functions on N, chalcogens and halogens. Every structure, vibration and energy here is from DFT or beyond. ", "energies": "Final energies are single points by PySCF, in the def2-TZVPD basis with density fitting, in SMD's continuum of water at 25 °C, with SMD18's radii for Br and I and at least 2 Å for each metal. Elements past Kr have def2's scalar-relativistic core potentials, and there is no other relativity, no spin–orbit coupling and no counterpoise correction. The second continuum is C-PCM, with 1.2 times the van der Waals radii (1.32 Å for H, and at least 2.4 Å for metals) and no surface tensions. The values in a vacuum are on the same structures. There most ions with two or more negative charges don't bind their last electrons, which only the basis holds in. CCSD(T) is a composite estimate of its basis limit in a vacuum, with ωB97M-V's solvation energy added: Hartree–Fock in quadruple zeta, MP2's correlation extrapolated from triple and quadruple zeta (both by PySCF), and Psi4's DLPNO-CCSD(T) less its local MP2 in triple zeta, with its normal cut-offs, but for a tight one on pairs and looser ones on triples. The bases are jun-cc-pV(n+d)Z for H, B to F and Al to Cl, cc-pwCVnZ for the d block, and aug-cc-pwCVnZ less its highest diffuse shell for the heavier p block, with core potentials from Cu on. The d block's outer cores and the heavier p block's d shells are correlated, and other cores are frozen. On 14 small reactions of ours, the local approximation was 0.014 eV (0.6% of their mean size) from canonical CCSD(T) on average, and at most 0.04 eV (3%), and bound every complex a little too weakly.", "charges_and_bond_orders": "Charges, Wiberg's bond orders (both in intrinsic atomic orbitals) and frontier levels are ωB97M-V's in SMD. Atoms are numbered by their lines in that point's own structure, and angles are in degrees.", "free_energies": "A free energy adds to each method's energy the zero-point and thermal terms of a rigid rotor and harmonic oscillator, with Grimme's free-rotor entropy for soft modes, at 1 mol/L. Each state is the lowest arrangement that was found for it, with no symmetry number or entropy of conformers, so values are for one bond. Changes of conformer and of hydrogen bonds, the moves of protons away from an intermediate's centre or within the reactants' and products' complexes, and a metal's uptake of water are all taken to be fast.", "barriers_and_rates": "The barrier is the largest rise in free energy along the path, from the separate reactants, their complex, or any intermediate that is reached before that rise's top. B3LYP-D4, with estimated thermal terms, judges which minima off the path are so reached. But where such a minimum seemed deep enough to raise the barrier, and its way in lay within about 30 kJ/mol of that top, ωB97M-V at 25 °C settles it for all methods. Every method's barrier is along the path that is lowest by ωB97M-V, which needn't be its own lowest. Rates are Eyring's, with no tunnelling or recrossing. The continuum is that of pure water at 25 °C at every temperature, which is a rough stand-in for a hot or concentrated bath, and its own entropy is counted in the energy. Bringing molecules together costs a gas's entropy here, so a barrier from the separate reactants probably grows too fast with temperature, by roughly 15 kJ/mol in 100 K, and these rates give no reliable activation energy."}, "known_errors": "These calculations missed their check against measurements, in every method. On 31 measured rates of molecules in water, ωB97M-V's barriers are 13 kJ/mol (17%) off on average, which is over a hundredfold in rate. It orders 49 of 53 clearly different pairs of molecules' rates rightly, but its differences are about as far off as the measured ones are large. Against 19 etch rates of Si, Ge and their compounds, each taken as one site's barrier, it's 27 kJ/mol (30%) off, and orders only 16 of 21 clear pairs rightly, so it doesn't predict selectivities. Its 22 activation energies are 30 kJ/mol (51%) too low on average. No molecule tested an oxidation, fluoride's attack on Si, or any bond of Si or Ge but Si–O, and nothing tested HfO₂, ZrO₂, a low-k film or any III–V compound but AlN. For bonds of Ge, ωB97M-V rightly makes SiGe slower than Si in TMAH, but with a barrier 40 kJ/mol (46%) too high. That of Ge in H₂O₂ is 57 (83%) too high, which wrongly makes it slower than Si there, though it really etches far faster. Water's own path also runs in such a bath, so a barrier above water's doesn't mean that this etchant slows the step. In our own tests, three new searches in place of the one, with an earlier and less thorough way of following them up, moved 102 barriers by 4 kJ/mol (6%) on average, 13 of them by over 10, and by at most 26. Converging and vibrating the structures again in a triple-zeta basis on every atom moved 21 smaller cases' barriers by 1.2 kJ/mol (1.4%) on average, and by at most 4. The forces leave out the grid's response. Adding it, on a finer grid, moved 34 structures' free energies by 0.3 kJ/mol on average (0.4% of a typical barrier), and by at most 3.", "separate_reactants": {"about": "The zero of every level is the cluster alone at 1 mol/L, and the etchant together with its waters at 1 mol/L, each in the continuum. That leaves out the coming together of C₄H₁₂N⁺ and OH⁻ from a dilute bath, whose free energy is +6 kJ/mol by ωB97M-V at 1 mol/L, from three waters round each.", "cluster": {"centre": "Si2", "centre's_charge": 0.28, "centre's_neighbours": [{"atoms": "Si2–Ge3", "group": "GeH₃, which leaves", "length_ang": 2.39, "bond_order": 1.0, "charge": 0.23}, {"atoms": "Si2–Ge1", "group": "GeH₃", "length_ang": 2.391, "bond_order": 1.0, "charge": 0.23, "angle_from_the_leaving_atom": 111}, {"atoms": "Si2–H7", "group": "H", "length_ang": 1.488, "bond_order": 0.96, "charge": -0.12, "angle_from_the_leaving_atom": 110}, {"atoms": "Si2–H8", "group": "H", "length_ang": 1.488, "bond_order": 0.96, "charge": -0.12, "angle_from_the_leaving_atom": 109}], "highest_filled_eV": -9.557, "lowest_empty_eV": 1.316}, "etchant_with_its_waters": {"molecules": "C₄H₁₂N⁺ + OH⁻ + 3 H₂O", "highest_filled_eV": -9.823}}, "mechanism": "associative: the centre takes a new group, and the bond breaks afterwards", "lowest_path_found": [{"point": "the reactants' complex", "molecules": "C₄H₁₂N⁺ + Ge₂SiH₈ + OH⁻ + 3 H₂O", "free_energy_at_25_C_kJ_per_mol": {"ωB97M-V": 24.4, "PBE0-D3(BJ)": 23.2, "r²SCAN-D4": 27.2, "LC-ωPBE-D3(BJ)": 22.2, "ωB97M-V in C-PCM": 37.7}, "energy_without_thermal_terms_by_ωB97M-V_kJ_per_mol": -28.5, "centre": "Si2", "centre's_charge": 0.28, "centre's_neighbours": [{"atoms": "Si2–Ge3", "group": "GeH₃, which leaves", "length_ang": 2.39, "bond_order": 1.0, "charge": 0.23}, {"atoms": "Si2–Ge1", "group": "GeH₃", "length_ang": 2.39, "bond_order": 1.0, "charge": 0.23, "angle_from_the_leaving_atom": 110}, {"atoms": "Si2–H16", "group": "H", "length_ang": 1.487, "bond_order": 0.96, "charge": -0.12, "angle_from_the_leaving_atom": 110}, {"atoms": "Si2–H17", "group": "H", "length_ang": 1.488, "bond_order": 0.96, "charge": -0.11, "angle_from_the_leaving_atom": 110}], "imaginary_modes_counted_as_real_per_cm": ["56i"]}, {"point": "saddle 1", "what": "Between the two ends of its descents, Si2–O4 forms.", "unstable_mode_per_cm": "114i", "that_mode_mostly_changes": ["Si2–O4"], "free_energy_at_25_C_kJ_per_mol": {"ωB97M-V": 44.3, "PBE0-D3(BJ)": 48.0, "r²SCAN-D4": 47.4, "LC-ωPBE-D3(BJ)": 49.2, "ωB97M-V in C-PCM": 35.7}, "energy_without_thermal_terms_by_ωB97M-V_kJ_per_mol": -21.2, "centre": "Si2", "centre's_charge": 0.36, "centre's_neighbours": [{"atoms": "Si2–Ge3", "group": "GeH₃, which leaves", "length_ang": 2.385, "bond_order": 0.98, "charge": 0.21}, {"atoms": "Si2–Ge1", "group": "GeH₃", "length_ang": 2.385, "bond_order": 0.98, "charge": 0.22, "angle_from_the_leaving_atom": 117}, {"atoms": "Si2–O4", "group": "OH", "length_ang": 2.319, "bond_order": 0.17, "charge": -0.9, "hydrogen_bonds_accepted": 2, "angle_from_the_leaving_atom": 82}, {"atoms": "Si2–H16", "group": "H", "length_ang": 1.529, "bond_order": 0.84, "charge": -0.23, "angle_from_the_leaving_atom": 100}, {"atoms": "Si2–H17", "group": "H", "length_ang": 1.482, "bond_order": 0.94, "charge": -0.14, "angle_from_the_leaving_atom": 118}], "other_imaginary_modes_counted_as_real_per_cm": ["11i"]}, {"point": "intermediate 1", "what": "an adduct", "molecules": "C₄H₁₂N⁺ + Ge₂SiH₉O⁻ + 3 H₂O", "free_energy_at_25_C_kJ_per_mol": {"ωB97M-V": 16.2, "PBE0-D3(BJ)": 21.9, "r²SCAN-D4": 23.7, "LC-ωPBE-D3(BJ)": 32.5, "ωB97M-V in C-PCM": 6.5}, "energy_without_thermal_terms_by_ωB97M-V_kJ_per_mol": -46.6, "centre": "Si2", "centre's_charge": 0.69, "centre's_neighbours": [{"atoms": "Si2–Ge3", "group": "GeH₃, which leaves", "length_ang": 2.806, "bond_order": 0.51, "charge": -0.17}, {"atoms": "Si2–Ge1", "group": "GeH₃", "length_ang": 2.386, "bond_order": 0.96, "charge": 0.16, "angle_from_the_leaving_atom": 85}, {"atoms": "Si2–O4", "group": "OH", "length_ang": 1.788, "bond_order": 0.49, "charge": -0.88, "hydrogen_bonds_accepted": 2, "angle_from_the_leaving_atom": 174}, {"atoms": "Si2–H16", "group": "H", "length_ang": 1.486, "bond_order": 0.91, "charge": -0.16, "angle_from_the_leaving_atom": 82}, {"atoms": "Si2–H17", "group": "H", "length_ang": 1.479, "bond_order": 0.9, "charge": -0.17, "angle_from_the_leaving_atom": 83}]}, {"point": "held point 1", "what": "No lower saddle was found for this part, in which Si2–Ge3 breaks. In its place this is the structure relaxed with Si2–Ge3 held apart, from which DFT falls to the bonded side when it's let go.", "force_left_on_that_bond_eV_per_ang": 0.12, "free_energy_at_25_C_kJ_per_mol": {"ωB97M-V": 20.6, "PBE0-D3(BJ)": 36.5, "r²SCAN-D4": 37.5, "LC-ωPBE-D3(BJ)": 45.2, "ωB97M-V in C-PCM": 17.3}, "energy_without_thermal_terms_by_ωB97M-V_kJ_per_mol": -34.6, "centre": "Si2", "centre's_charge": 0.84, "centre's_neighbours": [{"atoms": "Si2–Ge3", "group": "GeH₃, which leaves", "length_ang": 3.906, "bond_order": 0.08, "charge": -0.44}, {"atoms": "Si2–Ge1", "group": "GeH₃", "length_ang": 2.393, "bond_order": 0.97, "charge": 0.18, "angle_from_the_leaving_atom": 72}, {"atoms": "Si2–O11", "group": "OH", "length_ang": 1.698, "bond_order": 0.68, "charge": -0.86, "hydrogen_bonds_accepted": 2, "angle_from_the_leaving_atom": 171}, {"atoms": "Si2–H16", "group": "H", "length_ang": 1.476, "bond_order": 0.93, "charge": -0.15, "angle_from_the_leaving_atom": 70}, {"atoms": "Si2–H17", "group": "H", "length_ang": 1.483, "bond_order": 0.92, "charge": -0.15, "angle_from_the_leaving_atom": 79}], "other_imaginary_modes_counted_as_real_per_cm": ["6i"]}, {"point": "intermediate 2", "what": "an intermediate with the bond broken and a new group on the centre", "molecules": "C₄H₁₂N⁺ + GeSiH₆O + GeH₃⁻ + 3 H₂O", "free_energy_at_25_C_kJ_per_mol": {"ωB97M-V": 8.5, "PBE0-D3(BJ)": 18.5, "r²SCAN-D4": 16.4, "LC-ωPBE-D3(BJ)": 32.4, "ωB97M-V in C-PCM": -1.2}, "energy_without_thermal_terms_by_ωB97M-V_kJ_per_mol": -53.9, "centre": "Si2", "centre's_charge": 0.89, "centre's_neighbours": [{"atoms": "Si2–Ge3", "group": "GeH₃, which leaves", "length_ang": 7.618, "bond_order": 0, "charge": -0.43}, {"atoms": "Si2–Ge1", "group": "GeH₃", "length_ang": 2.393, "bond_order": 0.97, "charge": 0.17, "angle_from_the_leaving_atom": 92}, {"atoms": "Si2–O10", "group": "OH", "length_ang": 1.661, "bond_order": 0.76, "charge": -0.9, "hydrogen_bonds_accepted": 1, "angle_from_the_leaving_atom": 46}, {"atoms": "Si2–H16", "group": "H", "length_ang": 1.486, "bond_order": 0.92, "charge": -0.16, "angle_from_the_leaving_atom": 152}, {"atoms": "Si2–H17", "group": "H", "length_ang": 1.487, "bond_order": 0.9, "charge": -0.18, "angle_from_the_leaving_atom": 78}]}, {"point": "saddle 2", "what": "Between the two ends of its descents, H34 moves from O10 to Ge3.", "unstable_mode_per_cm": "1348i", "that_mode_mostly_changes": ["O10–H34", "Ge3–H34"], "free_energy_at_25_C_kJ_per_mol": {"ωB97M-V": 17.7, "PBE0-D3(BJ)": 20.6, "r²SCAN-D4": 12.5, "LC-ωPBE-D3(BJ)": 31.6, "ωB97M-V in C-PCM": 9.3}, "energy_without_thermal_terms_by_ωB97M-V_kJ_per_mol": -30.9, "centre": "Si2", "centre's_charge": 0.88, "centre's_neighbours": [{"atoms": "Si2–Ge3", "group": "GeH₃, which leaves", "length_ang": 4.148, "bond_order": 0, "charge": -0.12}, {"atoms": "Si2–Ge1", "group": "GeH₃", "length_ang": 2.398, "bond_order": 0.95, "charge": 0.16, "angle_from_the_leaving_atom": 131}, {"atoms": "Si2–O10", "group": "OH", "length_ang": 1.64, "bond_order": 0.81, "charge": -0.95, "hydrogen_bonds_accepted": 2, "angle_from_the_leaving_atom": 41}, {"atoms": "Si2–H16", "group": "H", "length_ang": 1.491, "bond_order": 0.9, "charge": -0.18, "angle_from_the_leaving_atom": 70}, {"atoms": "Si2–H17", "group": "H", "length_ang": 1.493, "bond_order": 0.9, "charge": -0.18, "angle_from_the_leaving_atom": 120}], "other_changing_bonds": [{"atoms": "Ge3–H34", "length_ang": 1.838, "bond_order": 0.56}, {"atoms": "O10–H34", "length_ang": 1.257, "bond_order": 0.37}]}, {"point": "the products' complex", "molecules": "C₄H₁₂N⁺ + GeSiH₅O⁻ + GeH₄ + 3 H₂O", "free_energy_at_25_C_kJ_per_mol": {"ωB97M-V": -59.6, "PBE0-D3(BJ)": -41.9, "r²SCAN-D4": -51.9, "LC-ωPBE-D3(BJ)": -50.1, "ωB97M-V in C-PCM": -63.4}, "energy_without_thermal_terms_by_ωB97M-V_kJ_per_mol": -111.7, "centre": "Si2", "centre's_charge": 0.91, "centre's_neighbours": [{"atoms": "Si2–Ge3", "group": "GeH₄, which leaves", "length_ang": 4.968, "bond_order": 0, "charge": 0.38}, {"atoms": "Si2–Ge1", "group": "GeH₃", "length_ang": 2.407, "bond_order": 0.92, "charge": 0.12}, {"atoms": "Si2–O10", "group": "O", "length_ang": 1.607, "bond_order": 0.94, "charge": -1.07, "hydrogen_bonds_accepted": 2}, {"atoms": "Si2–H16", "group": "H", "length_ang": 1.501, "bond_order": 0.87, "charge": -0.2}, {"atoms": "Si2–H17", "group": "H", "length_ang": 1.497, "bond_order": 0.87, "charge": -0.21}]}], "barrier": {"at_25_C_kJ_per_mol": {"ωB97M-V": 44.3, "PBE0-D3(BJ)": 48.0, "r²SCAN-D4": 47.4, "LC-ωPBE-D3(BJ)": 49.2, "ωB97M-V in C-PCM": 37.7}, "range_over_the_methods_kJ_per_mol": 11.5, "that_range_as_percent_of_ωB97M-V's_barrier": 26, "by_ωB97M-V_it_runs": "from the separate reactants to saddle 1", "its_parts_by_ωB97M-V_kJ_per_mol": {"energy_in_a_vacuum": -60.6, "the_continuum": 39.5, "zero_point_energy": 10.3, "thermal_enthalpy": -1.5, "minus_T_times_entropy": 56.7}, "the_same_rise_by_the_structures'_B3LYP-D4_kJ_per_mol": 58.5}, "rates": [{"celsius": 25, "barrier_by_ωB97M-V_kJ_per_mol": 44.3, "log10_of_the_rate_per_second_with_1_mol_per_L_of_etchant_with_its_parts_together": {"ωB97M-V": 5.0, "PBE0-D3(BJ)": 4.4, "r²SCAN-D4": 4.5, "LC-ωPBE-D3(BJ)": 4.2, "ωB97M-V in C-PCM": 6.2}}, {"celsius": 80, "barrier_by_ωB97M-V_kJ_per_mol": 54.9, "log10_of_the_rate_per_second_with_1_mol_per_L_of_etchant_with_its_parts_together": {"ωB97M-V": 4.7, "PBE0-D3(BJ)": 4.2, "r²SCAN-D4": 4.3, "LC-ωPBE-D3(BJ)": 4.0, "ωB97M-V in C-PCM": 6.0}}], "net_reaction": {"about": "That bond's reaction with the neutral reagent, between separate molecules in the continuum with no explicit water, each at 1 mol/L but for water, which is pure. Against eight measured equilibria, ωB97M-V's net reactions are 28 kJ/mol (109%) too favourable for the four in which HF replaces a borate's OH, and 6 (47%) off on average for the rest.", "smiles": "O + [GeH3][SiH2][GeH3] >> O[SiH2][GeH3] + [GeH4]", "free_energy_at_25_C_kJ_per_mol": {"ωB97M-V": -59.7, "PBE0-D3(BJ)": -43.1, "r²SCAN-D4": -55.2, "LC-ωPBE-D3(BJ)": -50.8, "CCSD(T)": -54.7, "ωB97M-V in C-PCM": -63.8}, "energy_without_thermal_terms_by_ωB97M-V_kJ_per_mol": -42.2}, "starts_in_the_search": 8561, "series": ["Si–GeH₃, with H or GeH₃ on the centre, in which what changes is the number of GeH₃ groups on the centre", "Si(GeH₃)–GeH₃, with H or OH on the centre, in which what changes is the number of OH groups on the centre", "Si(GeH₃)–GeH₃, with H or F on the centre, in which what changes is the number of F groups on the centre", "MH₂ with two M′H₃ groups, one of which leaves, in which what changes is the elements M and M′", "SiH₂(GeH₃)–GeH₃ with each etchant"], "structures_ang": {"the separate cluster": ["Ge -1.961 -0.333 0.190", "Si 0.163 0.576 0.803", "Ge 1.845 -0.081 -0.761", "H -2.370 0.162 -1.212", "H -1.897 -1.874 0.157", "H -3.062 0.081 1.189", "H 0.534 0.108 2.167", "H 0.075 2.062 0.844", "H 1.973 -1.617 -0.805", "H 3.225 0.506 -0.394", "H 1.476 0.410 -2.177"], "the reactants' complex": ["Ge -0.976 -2.603 2.318", "Si -2.797 -2.107 0.852", "Ge -3.534 0.139 1.204", "O 3.741 1.812 -0.252", "C -1.352 0.336 -2.396", "N 0.029 0.640 -1.898", "C 0.078 2.054 -1.400", "C 1.011 0.466 -3.017", "C 0.377 -0.292 -0.777", "O 0.296 1.585 2.422", "O 2.734 0.785 1.925", "O 2.976 -1.759 1.386", "H -1.482 -2.743 3.769", "H -0.266 -3.917 1.927", "H 0.063 -1.467 2.284", "H -2.373 -2.286 -0.561", "H -3.920 -3.049 1.113", "H -4.120 0.289 2.624", "H -4.623 0.545 0.188", "H -2.356 1.122 1.064", "H 3.537 1.166 -0.943", "H -1.583 1.021 -3.220", "H -1.376 -0.704 -2.742", "H -2.058 0.479 -1.571", "H 1.091 2.258 -1.034", "H -0.174 2.725 -2.230", "H -0.648 2.159 -0.586", "H 2.014 0.692 -2.639", "H 0.743 1.156 -3.826", "H 0.959 -0.572 -3.365", "H 0.319 -1.322 -1.146", "H 1.391 -0.063 -0.434", "H -0.339 -0.136 0.036", "H -0.279 0.854 2.152", "H 2.873 -0.774 1.618", "H 1.241 1.259 2.234", "H 3.354 1.411 0.600", "H 3.297 0.999 2.683", "H 2.131 -2.158 1.638"], "saddle 1": ["Ge 1.984 -1.147 -3.924", "Si 0.788 -0.199 -2.091", "Ge 1.665 1.813 -1.159", "O 2.530 -1.138 -0.882", "C -1.373 2.265 2.118", "N -2.181 1.189 1.458", "C -2.437 1.565 0.029", "C -3.489 1.033 2.174", "C -1.425 -0.105 1.506", "O 1.978 -3.671 -0.871", "O 2.164 -0.816 1.662", "O 0.561 -3.105 1.493", "H 1.430 -0.718 -5.309", "H 3.481 -0.754 -3.908", "H 1.938 -2.694 -3.899", "H -0.425 0.364 -2.831", "H 0.083 -1.133 -1.182", "H 3.171 1.980 -1.477", "H 1.537 1.856 0.382", "H 0.960 3.093 -1.684", "H 3.409 -0.882 -1.194", "H -1.937 3.203 2.070", "H -1.197 1.976 3.161", "H -0.421 2.361 1.582", "H -3.015 0.762 -0.444", "H -1.474 1.688 -0.477", "H -3.000 2.505 0.011", "H -4.027 1.987 2.127", "H -3.285 0.759 3.216", "H -4.065 0.243 1.677", "H -1.243 -0.364 2.555", "H -0.476 0.027 0.976", "H -2.028 -0.879 1.017", "H 2.239 -2.687 -0.932", "H 1.503 -3.853 -1.695", "H 2.343 -0.890 0.659", "H 1.729 0.043 1.770", "H 1.044 -2.264 1.667", "H 0.961 -3.411 0.649"], "intermediate 1": ["Ge -2.506 -1.777 -0.608", "Si -2.348 0.602 -0.526", "Ge -3.335 0.325 2.085", "O -1.675 0.952 -2.145", "C 3.037 -0.981 1.955", "N 1.797 -0.454 1.300", "C 1.993 0.990 0.944", "C 1.517 -1.239 0.054", "C 0.640 -0.583 2.244", "O 0.162 2.982 -2.101", "O 2.240 1.207 -2.802", "O 0.226 -0.709 -3.231", "H -1.653 -2.440 0.497", "H -2.061 -2.422 -1.952", "H -3.966 -2.236 -0.370", "H -3.600 1.385 -0.685", "H -1.188 1.201 0.170", "H -4.869 -0.038 2.296", "H -3.316 1.683 2.916", "H -2.727 -0.623 3.207", "H -2.336 1.008 -2.854", "H 2.876 -2.035 2.209", "H 3.227 -0.394 2.862", "H 3.873 -0.880 1.252", "H 2.191 1.551 1.865", "H 2.845 1.066 0.258", "H 1.081 1.355 0.460", "H 0.619 -0.832 -0.421", "H 2.377 -1.142 -0.618", "H 1.360 -2.288 0.331", "H 0.506 -1.644 2.488", "H 0.864 -0.007 3.150", "H -0.257 -0.191 1.755", "H -0.551 2.297 -2.157", "H -0.049 3.622 -2.797", "H 1.609 1.917 -2.551", "H 1.645 0.442 -2.961", "H 0.233 -1.519 -2.701", "H -0.480 -0.150 -2.819"], "held point 1": ["Ge -2.260 -1.125 -1.909", "Si -1.392 -2.288 -0.006", "Ge 1.321 -2.410 -2.814", "O -1.213 0.976 3.714", "C 2.321 0.404 0.195", "N 1.619 1.623 -0.324", "C 0.267 1.731 0.315", "C 2.426 2.843 0.004", "C 1.462 1.511 -1.810", "O -2.983 0.773 1.514", "O -2.438 -2.035 1.307", "O -1.312 -1.845 3.871", "H -3.679 -0.605 -1.565", "H -1.406 0.095 -2.294", "H -2.391 -2.041 -3.142", "H -0.121 -1.734 0.499", "H -1.280 -3.748 -0.241", "H 2.815 -1.857 -2.597", "H 1.001 -1.372 -3.997", "H 1.787 -3.575 -3.822", "H -1.153 0.006 3.853", "H 3.309 0.346 -0.278", "H 2.420 0.497 1.283", "H 1.724 -0.477 -0.064", "H -0.228 2.632 -0.066", "H 0.397 1.794 1.401", "H -0.313 0.841 0.054", "H 1.899 3.723 -0.383", "H 2.531 2.908 1.093", "H 3.409 2.747 -0.471", "H 0.949 2.409 -2.175", "H 2.458 1.427 -2.261", "H 0.868 0.617 -2.029", "H -2.863 -0.197 1.440", "H -2.669 1.121 0.666", "H -3.306 -2.472 1.288", "H -1.802 1.046 2.932", "H -1.713 -1.982 2.985", "H -0.460 -2.306 3.832"], "intermediate 2": ["Ge 0.045 3.109 -2.574", "Si 1.974 1.695 -2.491", "Ge -0.493 -1.766 3.832", "O 1.927 0.390 2.668", "C 0.007 -1.104 -0.186", "N -1.464 -1.029 -0.464", "C -2.065 0.084 0.340", "C -2.110 -2.327 -0.083", "C -1.687 -0.768 -1.923", "O 2.554 1.586 -0.939", "O 3.239 -0.711 0.447", "O 1.083 2.416 1.094", "H 0.431 4.587 -2.350", "H -0.650 2.999 -3.947", "H -0.975 2.716 -1.487", "H 3.056 2.230 -3.357", "H 1.634 0.335 -2.989", "H -0.622 -2.335 5.328", "H -2.062 -1.467 3.688", "H -0.596 -3.215 3.151", "H 1.232 -0.234 3.005", "H 0.439 -1.905 -0.796", "H 0.459 -0.141 -0.443", "H 0.149 -1.310 0.881", "H -3.142 0.115 0.140", "H -1.876 -0.113 1.402", "H -1.593 1.025 0.035", "H -3.183 -2.257 -0.296", "H -1.653 -3.129 -0.675", "H -1.942 -2.498 0.987", "H -1.243 -1.591 -2.496", "H -1.208 0.181 -2.184", "H -2.767 -0.713 -2.105", "H 3.077 0.072 -0.128", "H 1.292 1.683 1.735", "H 2.402 -0.102 1.959", "H 4.202 -0.756 0.545", "H 0.145 2.306 0.872", "H 1.984 1.942 -0.192"], "saddle 2": ["Ge -1.249 1.504 -2.732", "Si 0.914 0.513 -2.435", "Ge 2.609 -1.343 0.866", "O 1.685 -3.169 -2.872", "C 0.382 2.188 1.235", "N -0.625 1.457 2.070", "C -1.758 2.379 2.405", "C -1.149 0.280 1.304", "C 0.025 0.981 3.334", "O 0.823 -0.911 -1.624", "O -0.836 -4.375 -2.488", "O -1.629 -2.001 -1.206", "H -2.292 0.445 -3.164", "H -1.791 2.171 -1.450", "H -1.223 2.591 -3.834", "H 1.792 1.475 -1.709", "H 1.510 0.323 -3.790", "H 1.943 -1.994 2.137", "H 3.856 -2.293 0.693", "H 3.306 -0.098 1.534", "H 1.401 -2.329 -2.425", "H -0.109 2.525 0.315", "H 0.755 3.045 1.808", "H 1.201 1.499 0.998", "H -2.487 1.829 3.012", "H -1.359 3.233 2.967", "H -2.218 2.718 1.470", "H -1.619 0.646 0.384", "H -1.882 -0.244 1.929", "H -0.309 -0.378 1.063", "H 0.406 1.853 3.879", "H -0.726 0.453 3.934", "H 0.846 0.305 3.069", "H 1.543 -1.059 -0.604", "H -2.239 -1.453 -1.722", "H 0.083 -4.075 -2.663", "H 2.391 -3.519 -2.308", "H -0.742 -1.574 -1.338", "H -1.233 -3.595 -2.040"], "the products' complex": ["Ge 2.529 0.913 -2.305", "Si 2.014 2.119 -0.286", "Ge -1.457 0.984 -3.654", "O 0.824 1.050 3.112", "C -2.098 0.618 0.548", "N -1.736 -0.834 0.468", "C -0.333 -0.970 -0.042", "C -1.836 -1.450 1.831", "C -2.678 -1.534 -0.465", "O 2.381 1.281 1.036", "O 1.651 -1.636 3.277", "O 3.076 -1.228 0.893", "H 1.823 -0.458 -2.408", "H 4.047 0.618 -2.424", "H 2.146 1.696 -3.587", "H 2.762 3.415 -0.396", "H 0.568 2.499 -0.365", "H -0.905 -0.451 -3.650", "H -2.980 0.946 -3.430", "H -0.793 1.794 -2.532", "H 2.197 -1.614 2.459", "H -3.127 0.700 0.917", "H -2.015 1.052 -0.455", "H -1.403 1.112 1.235", "H -0.075 -2.034 -0.077", "H 0.339 -0.437 0.637", "H -0.285 -0.533 -1.045", "H -1.568 -2.510 1.754", "H -1.141 -0.930 2.499", "H -2.867 -1.339 2.187", "H -2.396 -2.592 -0.514", "H -3.697 -1.427 -0.075", "H -2.597 -1.070 -1.455", "H 1.309 -0.715 3.333", "H 1.420 1.197 2.305", "H 1.178 1.633 3.799", "H -1.160 1.644 -5.013", "H 2.845 -0.242 0.916", "H 4.040 -1.265 0.974"]}, "run_times": ["search by a learned potential (OrbMol-v2) plus a model of solvation (39 atoms): 817 s on 32 vCPUs (AMD EPYC).", "convergence of saddles, with the descents to their ends, by B3LYP-D4 in C-PCM water, in PySCF, 5 runs (39 atoms): 899 to 2,898 s each on 16 vCPUs (AMD EPYC, Intel Xeon).", "relaxation of the lowest candidates by B3LYP-D4 in C-PCM water, in PySCF, 4 runs (39 atoms): 970 to 1,659 s each on 16 vCPUs (AMD EPYC).", "vibrations by B3LYP-D4 in C-PCM water, in PySCF, 7 runs (39 atoms): 1,496 to 2,315 s each on 32 vCPUs (AMD EPYC, Intel Xeon).", "def2-TZVPD single points in PySCF, in four functionals in SMD water, and in ωB97M-V also in C-PCM and a vacuum, 9 runs (39 atoms): 1,252 to 1,538 s each on 8 vCPUs (AMD EPYC, Intel Xeon).", "search by a learned potential (OrbMol-v2) plus a model of solvation, 2 runs (11 to 28 atoms): 15 to 2,044 s each on 16 vCPUs (AMD EPYC, Intel Xeon).", "relaxation of the lowest candidates by B3LYP-D4 in C-PCM water, in PySCF, 4 runs (3 to 11 atoms): 17 to 38 s each on 4 vCPUs (AMD EPYC).", "vibrations by B3LYP-D4 in C-PCM water, in PySCF, 4 runs (3 to 11 atoms): 7 to 201 s each on 4 vCPUs (AMD EPYC).", "relaxation of the lowest candidates by B3LYP-D4 in C-PCM water, in PySCF (28 atoms): 419 s on 8 vCPUs (AMD EPYC).", "vibrations by B3LYP-D4 in C-PCM water, in PySCF (28 atoms): 659 s on 16 vCPUs (AMD EPYC).", "search by a learned potential (OrbMol-v2) plus a model of solvation, 3 runs (3 to 9 atoms): 10 to 30 s each on 4 vCPUs (AMD EPYC).", "def2-TZVPD single points in PySCF, in four functionals in SMD water, and in ωB97M-V also in C-PCM and a vacuum, 5 runs (3 to 28 atoms): 18 to 758 s each on 4 vCPUs (AMD EPYC, Intel Xeon)."]}